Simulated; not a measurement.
{"formula": "ZrSiO4", "space_group": "I4_1/amd", "property": "a dopant's or impurity's charge states, levels and formation energy", "of": {"defect": "Hf on Si's site"}, "series": ["Guests on Si's site in ZrSiO4 (I4_1/amd)", "Hf on Si's site in different crystals"], "results": {"r²SCAN": {"method": {"name": "r²SCAN supercell at one k-point, searched from several starting structures in PBEsol, corrected for its size, and set against HSE06's band edges, with the energies of the states that are stable or nearly so from a larger supercell of 252 atoms", "program": "VASP 6.6.1 for the supercells and the alignment of the band edges, and our DFT code for the host's permittivities, gap in HSE06 and competing phases, with our own scripts for the search, the relaxations and the size correction", "known_error": "As it's run here, against 33 measured levels of 4d and 5d metals on a site (21 in Si or Ge), this method was 0.18 eV off on average, or 14% of the gap (35% at worst), and mostly too high, where guessing mid-gap is 26% off. Any that it didn't find in the gap (5) count as at its edge. That passed our mark. The tests of the method as it's run here weren't blind: the calculation, and our rules for which values count, were refined after results on those cases had been seen, though nothing was fitted to them. Formation energies were checked only for 8 interstitial 3d metals in Si, and were 0.43 eV (16%) from measured ones on average, and mostly too low.", "formation_energies": "They are VASP's, all raised by 0.23 eV, which is our DFT code's difference from it on single points at a charge of 0, each with its own elements. That is because VASP's PAW files here are lighter."}, "values": {"host_band_gap_in_HSE06_eV": 6.45, "stable_charges": null, "transition_levels": [{"charges": "+3/+2", "above_valence_band_eV": null, "below_conduction_band_eV": null}, {"charges": "+2/0", "above_valence_band_eV": null, "below_conduction_band_eV": null}], "formation_energy_with_fermi_level_at_valence_band_top_eV": {"+3": 0.67, "+2": null, "0": 2.88}, "formation_energy_with_fermi_level_in_mid_gap_eV": 2.88, "growth_for_these_energies": {"favours_the_defect": "most", "chemical_potentials_from_elements_at_0_K_eV": {"Hf": -2.12, "Si": -0.02}, "in_equilibrium_with": ["solid ZrO₂ from the Materials Project", "solid HfO₂ from the Materials Project"]}, "unpaired_electrons": {"+3": 1, "+2": 0, "0": 0}}, "bader_charges": {"method": "Bader's partition of r²SCAN's density in our DFT code, on VASP's structures and spins, in units of e. They are usually much smaller than formal charges.", "by_the_cell's_charge": {"+3": {"guest": 2.63, "atom_that_it_replaces": 3.32, "nearest_neighbours": [{"element": "O", "count": 6, "mean_charge": -1.23, "in_the_perfect_crystal": -1.52}]}, "0": {"guest": 2.55, "atom_that_it_replaces": 3.32, "nearest_neighbours": [{"element": "O", "count": 4, "mean_charge": -1.28, "in_the_perfect_crystal": -1.52}]}}}, "second_code": {"method": "Our DFT code repeated the stable states in r²SCAN as single points on VASP's structures and spins, with its own PAW files and its own energies of the elements. It then searched each for a lower electronic state, with the spin free and the atoms held. The structures, the band edges, any change in a larger supercell and any hydrogen-like estimate are taken from the first calculation, so those aren't checked.", "formation_energy_from_the_elements_in_mid_gap": {"dft_eV": 0.78, "difference_as_percent": 41.3}, "search_by_charge": {"+3": "It found no state more than 0.05 eV lower.", "0": "It found no state more than 0.05 eV lower."}}}, "HSE06": {"method": {"name": "HSE06 supercell at one k-point, with the atoms relaxed from where r²SCAN left them after a search in PBEsol, and corrected for its size, with r²SCAN's changes of energy in a larger supercell of 252 atoms", "program": "Our DFT code, after the semilocal runs in VASP 6.6.1, with our own scripts for the search, the relaxations and the size correction", "known_error": "As it's run here, against 33 measured levels of 4d and 5d metals on a site (21 in Si or Ge), this method was 0.12 eV off on average, or 10% of the gap (32% at worst), and mostly too high, where guessing mid-gap is 26% off. Any that it didn't find in the gap (6) count as at its edge. That passed our mark. The tests of the method as it's run here weren't blind: the calculation, and our rules for which values count, were refined after results on those cases had been seen, though nothing was fitted to them."}, "values": {"host_band_gap_eV": 6.46, "stable_charges": null, "transition_levels": [{"charges": "+3/0", "above_valence_band_eV": null, "below_conduction_band_eV": null}]}}, "DD-RSH-CAM": {"method": {"name": "DD-RSH-CAM supercell at one k-point, with the atoms relaxed from where r²SCAN left them after a search in PBEsol, and corrected for its size, with r²SCAN's changes of energy in a larger supercell of 252 atoms", "program": "Our DFT code, after the semilocal runs in VASP 6.6.1, with our own scripts for the search, the relaxations and the size correction", "known_error": "As it's run here, against 31 measured levels of 4d and 5d metals on a site (21 in Si or Ge), this method was 0.17 eV off on average, or 13% of the gap (32% at worst), and mostly too high, where guessing mid-gap is 25% off. Any that it didn't find in the gap (6) count as at its edge. That passed our mark. It gave no value for 2 more. The tests of the method as it's run here weren't blind: the calculation, and our rules for which values count, were refined after results on those cases had been seen, though nothing was fitted to them."}, "values": {"host_band_gap_eV": 8.0, "stable_charges": null, "transition_levels": [{"charges": "+3/0", "above_valence_band_eV": null, "below_conduction_band_eV": null}]}}}, "formation_energy_from_the_elements_in_mid_gap": {"about": "The guest comes from its element at 0 K, and any atom that it replaces returns to its own, so no compound limits their chemical potentials. The Fermi level is in the middle of HSE06's gap, and each method has its own lowest charge there. The elements have r²SCAN's structures and magnetic orders in each method, but for weak moments and moves worth under 0.05 eV, and any change that r²SCAN found in a larger supercell is added in each. Unless it's noted otherwise, the r²SCAN and rev-vdW-DF2 values are VASP's, shifted by our DFT code's difference from it on single points in r²SCAN. The HSE06 value comes from the same code and supercells as its levels, with no dispersion forces. The rev-vdW-DF2 value comes from single points in VASP on r²SCAN's structures and spins, at each charge within 0.5 eV of the lowest in r²SCAN. HSE06's and rev-vdW-DF2's formation energies haven't been checked against measurements. HSE06's value rests on elemental Hf, and a hybrid is poorly suited to a metal with partly filled d bands. The shift of VASP's values is 0.23 eV upwards.", "r²SCAN": {"program": "VASP, shifted towards our DFT code", "charge": 0, "energy_eV": 0.78}, "HSE06": {"program": "our DFT code", "charge": 0, "energy_eV": 0.78, "by_charge_with_fermi_level_at_valence_band_top_eV": {"0": 0.78}}, "rev-vdW-DF2": {"program": "VASP, shifted towards our DFT code", "charge": 0, "energy_eV": 0.98}, "agreement": {"on_the_sign": "they agree", "spread_eV": 0.2, "spread_as_percent_of_the_mean_size": 24}}, "explaining_quantities": {"about": "These are for the first supercell, and the charges that came out stable, except those whose energy is only an estimate. Each functional relaxes from the last one's structure, and stops once it's predicted to gain under 8 meV more (16 in r²SCAN, after its first step), so distances may be a few hundredths of an Å off its own minimum, or still the last one's. One k-point can split bonds that should be equal, by as much as 6% for a soft centre in a narrow gap, and so a splitting of that size doesn't show a real distortion. A guest's move off its site may be false too. Orbitals are Kohn–Sham ones at the supercell's one k-point, which misses the band edges, and count from that functional's own valence-band top with no correction for the cell's charge, so they aren't transition levels. The nearest atoms needn't all be bonded.", "host_band_edges_on_r²SCAN's_structure_with_the_mean_potentials_aligned": {"r²SCAN": {"valence_band_top_eV": 0.0, "conduction_band_bottom_eV": 5.23}, "HSE06": {"valence_band_top_eV": -0.82, "conduction_band_bottom_eV": 5.63}}, "host_static_permittivity_in_r²SCAN_principal_values": [11.9, 12.6, 12.6], "r²SCAN": {"moments_and_shares": "within VASP's atomic spheres", "nearest_atoms_of_the_replaced_atom_Å": {"O": [1.62, 1.62, 1.62, 1.62]}, "by_charge": {"+3": {"is_settled": false, "nearest_atoms_Å": {"O": [1.91, 1.93, 2.11, 2.13, 2.14, 2.3]}, "guest_off_its_site_Å": 1.45, "largest_move_of_a_host_atom_Å": 1.19, "the_cell's_moment_μB": 1, "moment_on_the_guest_μB": -0.01, "highest_filled_orbital": {"eV": 0.1, "percent_on_the_guest": 3}, "lowest_empty_orbital": {"eV": 1.6, "percent_on_the_guest": 1}}, "0": {"is_settled": false, "nearest_atoms_Å": {"O": [1.88, 1.88, 1.88, 1.88]}, "guest_off_its_site_Å": 0.0, "largest_move_of_a_host_atom_Å": 0.28, "the_cell's_moment_μB": 0, "highest_filled_orbital": {"eV": -0.02, "percent_on_the_guest": 0}, "lowest_empty_orbital": {"eV": 5.26, "percent_on_the_guest": 1}}}}, "HSE06": {"moments_and_shares": "Hirshfeld's and Voronoi's, in our DFT code", "nearest_atoms_of_the_replaced_atom_Å": {"O": [1.62, 1.62, 1.62, 1.62]}, "by_charge": {"+3": {"is_settled": false, "nearest_atoms_Å": {"O": [1.91, 1.93, 2.11, 2.12, 2.14, 2.31]}, "guest_off_its_site_Å": 1.46, "largest_move_of_a_host_atom_Å": 1.27, "the_cell's_moment_μB": 1, "moment_on_the_guest_μB": 0.0, "highest_filled_orbital": {"eV": 0.21, "percent_on_the_guest": 2}, "lowest_empty_orbital": {"eV": 3.4, "percent_on_the_guest": 1}}, "0": {"is_settled": false, "nearest_atoms_Å": {"O": [1.89, 1.89, 1.9, 1.9]}, "guest_off_its_site_Å": 0.0, "largest_move_of_a_host_atom_Å": 0.29, "the_cell's_moment_μB": 0, "highest_filled_orbital": {"eV": -0.02, "percent_on_the_guest": 0}, "lowest_empty_orbital": {"eV": 6.49, "percent_on_the_guest": 1}}}}, "DD-RSH-CAM": {"moments_and_shares": "Hirshfeld's and Voronoi's, in our DFT code", "nearest_atoms_of_the_replaced_atom_Å": {"O": [1.62, 1.62, 1.62, 1.62]}, "by_charge": {"+3": {"is_settled": false, "nearest_atoms_Å": {"O": [1.91, 1.92, 2.1, 2.11, 2.14, 2.31]}, "guest_off_its_site_Å": 1.47, "largest_move_of_a_host_atom_Å": 1.35, "the_cell's_moment_μB": 1, "moment_on_the_guest_μB": 0.0, "highest_filled_orbital": {"eV": 0.27, "percent_on_the_guest": 2}, "lowest_empty_orbital": {"eV": 5.59, "percent_on_the_guest": 2}}, "0": {"is_settled": false, "nearest_atoms_Å": {"O": [1.89, 1.89, 1.89, 1.89]}, "guest_off_its_site_Å": 0.0, "largest_move_of_a_host_atom_Å": 0.29, "the_cell's_moment_μB": 0, "highest_filled_orbital": {"eV": -0.02, "percent_on_the_guest": 0}, "lowest_empty_orbital": {"eV": 8.02, "percent_on_the_guest": 1}}}}}, "structure": {"host": {"relaxed_in": "r²SCAN", "relaxed_by": "our DFT code", "origin_choice": 2, "cell": {"a": 6.623, "c": 5.988}, "sites": [["Zr", "4a", 0, 0.75, 0.125], ["Si", "4b", 0, 0.25, 0.375], ["O", "16h", 0, 0.066, 0.1958]], "starting_structure": "a measured one from the Crystallography Open Database"}, "defect_in_r²SCAN": {"supercell_vectors_Å": [[6.623, -6.623, 5.988], [6.623, 6.623, 5.988], [-6.623, -6.623, 5.988]], "the_16_nearest_atoms_from_the_guest_by_charge_Å": {"+3, not settled": [["O", 0.31, -1.02, 1.58], ["O", -1.48, 0.47, -1.14], ["O", 0.06, 2.02, 0.63], ["O", 2.11, 0.25, -0.15], ["O", 0.67, -0.99, -1.77], ["O", -1.65, -1.6, 0.05], ["Si", 2.25, -1.03, -1.22], ["O", -2.22, -1.13, 1.18], ["O", 0.94, 2.31, -1.66], ["Si", -1.17, 2.36, 1.71], ["Zr", -1.24, 2.53, -1.43], ["O", -1.2, 1.11, 2.74], ["Zr", 2.36, -1.01, 1.9], ["Zr", -1.24, -0.76, -2.89], ["O", 2.38, -2.18, -0.12], ["O", 2.28, 1.15, 2.15]], "0, not settled": [["O", 1.35, -0.01, 1.31], ["O", -1.35, 0.0, 1.31], ["O", 0.0, -1.35, -1.32], ["O", 0.0, 1.35, -1.32], ["Zr", 0.0, 0.0, 3.09], ["Zr", 0.0, 0.0, -3.1], ["O", 0.0, 2.09, 2.57], ["O", 0.0, -2.09, 2.57], ["O", -2.09, 0.0, -2.57], ["O", 2.09, 0.0, -2.57], ["O", 1.22, -3.27, 0.42], ["O", 3.27, 1.22, -0.42], ["O", -1.22, -3.27, 0.42], ["O", -3.27, -1.22, -0.42], ["O", -1.22, 3.27, 0.42], ["O", -3.28, 1.22, -0.42]]}}}, "notes": {"on all the methods": ["Charges from +4 to −2 were calculated, in a supercell of 96 atoms whose images lie 11.1 Å apart. There, at one mean-value k-point, away from Γ, VASP relaxed 56 defect structures with PBEsol, and then, with r²SCAN, the best at each charge that the defect held. A relaxation stops, often at its first step in the second functional, once it is predicted to gain under 4 meV more in the first or 8 meV in the second (16 after its first step), and that gain is counted. One that runs out of steps may have up to 50 meV left. The size correction (after Kumagai and Oba) uses a static permittivity of 11.9 to 12.6 by axis. Of the structures in PBEsol, 28 began from random distortions, at charges of +3, +2 and 0, and 24 of these came to no usable end. Where PBEsol left other forms near the best there, the lowest few were relaxed in r²SCAN too. Last, three in PBEsol began from the best structure of a nearby charge. That stage found no clearly lower state that is counted.", "An electron that might trap itself beside it wasn't sought.", "Only the nearest neighbours are listed, so longer bonds may be left out.", "Every value leaves out spin–orbit coupling, which in r²SCAN hardly changes the host's gap. It is strong in the 5d shell of Hf, so any level or spin that involves that shell is less sure.", "The host was relaxed with its symmetry kept. On a coarser k-mesh that both codes took, VASP's gap with the supercell's PAW files differs from our DFT code's in HSE06 by +0.007 eV (+0.1%), and in DD-RSH-CAM by +0.024 eV (+0.3%).", "DD-RSH-CAM's share of exact exchange comes from the electronic permittivity in r²SCAN, and wasn't made self-consistent. Fitted to the screening in the random-phase approximation on r²SCAN's bands, its inverse range is 1.47 Å⁻¹.", "The search can still miss a lower structure. In 91 settled defects of a random sample, twelve further random starting structures at each charge that they held lowered the least energy at some Fermi level by over 0.1 eV in 11, in r²SCAN's first supercell. The median of those falls was 0.4 eV (17% of the gap), and the largest 1.9 eV. Counting unstable charges too, 27 of 424 states fell by over 0.1 eV. This record's values include no such further random structures.", "To scale any error here, 0.1 eV is 1.6% of this crystal's gap in HSE06. The tests and other runs of ours that the methods' notes cite mostly used earlier builds of the programs."], "on r²SCAN": ["Aligned by the mean electrostatic potential, HSE06's valence-band top lies 0.82 eV below r²SCAN's, and its conduction-band bottom 0.40 eV above r²SCAN's, whose gap is 5.23 eV with the supercell's settings. Unless it is said below, a deep level stays put while those edges move, so its depth changes by that edge's shift.", "With r²SCAN, VASP also relaxed the states that are stable or nearly so in a larger supercell, of 252 atoms whose images lie 14.5 Å apart, and corrected them likewise. That changed their energies by −0.03 eV at +3, −0.06 eV at +2 and −0.05 eV at 0. The results include those changes, while the structures and the relaxation that follows a capture are the first cell's. Any other charge takes the change of the nearest one that was repeated. Counting from the valence-band top, the first cell alone gave (+3/0) at 0.74 eV. Not all of that is settled.", "At a charge of 0, it has 4 O at 1.88 Å, where Si had 4 O at 1.62 Å. At a charge of +3, with one unpaired electron and 87% of the atoms' spin on two O, it has 6 O at 1.91 to 2.30 Å, where Si had 4 O at 1.62 Å (of which 1 O is now 2.76 Å away), and lies 1.5 Å off the site, and one O atom has moved 1.2 Å towards the defect's site, and two O have formed a bond of 1.34 Å.", "At a charge of +2 it or the atoms near it can rearrange, but the best such structure that was found misses being stable by 0.46 eV where it comes nearest: it has 7 O at 1.94 to 2.26 Å, where Si had 4 O at 1.62 Å, and lies 1.2 Å off the site, and 4 O atoms have moved 0.6 to 0.7 Å off their sites, and two O have formed a bond of 1.50 Å.", "The following capture's numbers are only for information, and aren't settled, since the energy of one of its two charges isn't. At a charge of +3 the defect can capture an electron from the conduction-band bottom, which frees 5.25 eV. The atoms then move, by 5.0 amu^½ Å in mass-weighted distance, and give 1.55 eV to phonons, so the emission peaks at 3.70 eV. Of that relaxation, 0.34 eV is the correction for the cell's size, mostly for the ions' polarisation beyond it. The motion and its forces are only those within the cell. By the forces that set off that motion, the phonons' mean energy is 76 meV, and so the Huang–Rhys factor is 20. That makes the band 0.81 eV wide at half its height in the cold, and 0.85 eV at 300 K. The two states' parabolas cross 2.2 eV up, which is the classical barrier to capture without light. Any error in HSE06's gap passes into these energies. This capture is at the level (+3/+2), 1.20 eV above the valence-band top and 5.25 eV below the conduction-band bottom. That isn't among the levels above, since the state at a charge of +2 misses being stable by 0.46 eV where it comes nearest. In that state, it has 7 O at 1.94 to 2.26 Å, where Si had 4 O at 1.62 Å, and lies 1.2 Å off the site, and 4 O atoms have moved 0.6 to 0.7 Å off their sites, and two O have formed a bond of 1.50 Å.", "At a charge of +4 at least one starting structure didn't settle, or moved atoms too far out for this cell, and is left out. Where Hf has a partly filled d or f shell, its levels are less sure, since r²SCAN misplaces such a shell.", "The closed shell at a charge of +2 came out unstable beside a stable open one, from whose structure it may not have been started. So a lower form or spin of it may have been missed, and its energy and levels aren't settled.", "These numbers aren't settled, and are only for information. The charges that came out stable are +3 and 0. With the Fermi level at the valence-band top, the formation energy came out at 1.87 eV at a charge of +2. Counted from the valence-band top, the runs put the level (+3/0) at 0.74 eV.", "With the Fermi level at the valence-band top, the formation energy is 2.71 eV at a charge of +1. By these runs that charge is never stable.", "O₂ is taken as no richer than at 1000 K and 1 bar, and all else is at 0 K.", "The supercell's shape and volume were held, and the strain around this Hf reaches its images, so the formation energies may be too high or too low.", "HSE06 often makes so wide a gap too narrow, by a few tenths of an eV or, in the widest, by over 2 eV, so levels may lie further from one edge or both than is given, and one just inside the true gap may be missed. The edges' error also passes into the formation energies of charged states, and of those with a shallow or localised carrier.", "At a charge of +3, some of the holes are in a bond between the host's own O atoms. In r²SCAN the lowest such bond that we found in the perfect crystal, calculated likewise, has its own level (+2/0) 0.14 eV below the valence-band top.", "The chemical potentials rest on energies at 0 K in r²SCAN, by our DFT code, of the elements, the host and any competing phases, each relaxed within its symmetry and searched for lower magnetic states in small cells. Those phases were picked from lists of known and predicted crystals by earlier calculations and learned potentials' estimates, so one may have been missed. Unmeasured cells that seem to be only the host with a little of the guest weren't counted.", "The formation energy depends only on the difference between the two chemical potentials, and other pairs may give the same."], "on HSE06": ["Our DFT code then relaxed the perfect cell and four of the defect's structures in HSE06, on the same lattice. The perfect cell's atoms moved by up to 0.01 Å, which gained 0.01 eV, and the defect's structures were given the same moves beforehand. The valence-band top and the gap of 6.46 eV are HSE06's by our DFT code for the crystal's own cell, whose atoms were relaxed likewise, but on a k-mesh and with its symmetry kept. That widened the gap by 0.01 eV.", "The study in r²SCAN has these doubts. The closed shell at a charge of +2 came out unstable beside a stable open one, from whose structure it may not have been started. So a lower form or spin of it may have been missed, and its energy and levels aren't settled. The hybrid started only from its structures, so a level beside a charge of +2 isn't settled here either.", "At each structure's end our DFT code searched for a lower electronic state, with the net spin free. The atoms were held in that search, so it can miss a state that is lower only once they have moved. For the states that count it found none more than 0.03 eV lower.", "With r²SCAN, VASP also relaxed the states that are stable or nearly so in a larger supercell, of 252 atoms whose images lie 14.5 Å apart, and corrected them likewise. That changed their energies by −0.03 eV at +3, −0.06 eV at +2 and −0.05 eV at 0. HSE06 wasn't run in that cell, and its energies at those charges are given the same changes. Any other charge takes the change of the nearest one that was repeated.", "As the Fermi level rises through the gap, the defect's charge seems to go from +3 to 0. (+3/0) isn't settled, and came out 0.82 eV above the valence-band top and 5.64 eV below the conduction-band bottom. It takes more than one electron at once (negative U), and there the charge +2 lies 0.60 eV higher and +1 lies 0.93 eV higher. No negative state was found to be stable in the gap.", "Counting from the valence-band top, the study from r²SCAN's energies, in HSE06's gap of 6.45 eV on r²SCAN's structure, has (+3/0) at 0.74 eV. Not all of that study's levels are settled.", "At a charge of 0, it has 4 O at 1.89 Å, where Si had 4 O at 1.62 Å. At a charge of +3, with one unpaired electron and 90% of the atoms' spin on two O, it has 6 O at 1.91 to 2.31 Å, where Si had 4 O at 1.62 Å (of which 1 O is now 2.77 Å away), and lies 1.5 Å off the site, and one O atom has moved 1.3 Å off its site, and two O have formed a bond of 1.30 Å.", "At a charge of +2 it can rearrange, but the best such structure that was found misses being stable by 0.60 eV where it comes nearest: it has 7 O at 1.94 to 2.27 Å, where Si had 4 O at 1.62 Å, and lies 1.2 Å off the site, and 4 O atoms have moved 0.5 to 0.7 Å off their sites, and two O have formed a bond of 1.48 Å.", "The defect's own relaxation in HSE06 gained 0.08 eV at +3, 0.03 eV at +2, 0.03 eV at +1 and 0.01 eV at 0.", "At a charge of +4 at least one starting structure didn't settle, or moved atoms too far out for this cell, and is left out. Where Hf has a partly filled d or f shell, its levels are less sure, since its starting structures and spins come from semilocal functionals, and a hybrid too can misplace such a shell.", "HSE06 often makes so wide a gap too narrow, by a few tenths of an eV or, in the widest, by over 2 eV, so levels may lie further from one edge or both than is given, and one just inside the true gap may be missed.", "The search can miss holes that are trapped on separate anions, and the hybrid was given a further start for them only where its notes say so, on one choice of atoms. So a state with several holes may lie lower than any here, by some tenths of an eV or more, which would move or add levels on the valence band's side.", "At a charge of +3, some of the holes are in a bond between the host's own O atoms. In HSE06 the lowest such bond that we found in the perfect crystal, calculated likewise, has its own level (+2/0) 0.01 eV below the valence-band top."], "on DD-RSH-CAM": ["Our DFT code then relaxed the perfect cell and four of the defect's structures in DD-RSH-CAM, on the same lattice. The perfect cell's atoms moved by up to 0.01 Å, which gained 0.12 eV, and the defect's structures were given the same moves beforehand. The valence-band top and the gap of 8.00 eV are DD-RSH-CAM's by our DFT code for the crystal's own cell, whose atoms were relaxed likewise, but on a k-mesh and with its symmetry kept. That narrowed the gap by 0.01 eV. DD-RSH-CAM's share of exact exchange falls from 100% at short range to 26% at long range, which is the inverse of the crystal's electronic permittivity, and is half way between at 0.3 Å. Where a band edge is made of d levels whose shell isn't full, DD-RSH-CAM's gap can be far too wide: by 1 to 3 eV in the monoxides from MnO to NiO (Liu et al., 2020, J. Phys.: Condens. Matter 32, 015502). In our tests it is 0.7 eV too wide in TiO₂, whose shell is empty, and in LiCoO₂, whose cobalt has no moment, it is 6.5 eV where HSE06 gives 4.2.", "The study in r²SCAN has these doubts. The closed shell at a charge of +2 came out unstable beside a stable open one, from whose structure it may not have been started. So a lower form or spin of it may have been missed, and its energy and levels aren't settled. The hybrid started only from its structures, so a level beside a charge of +2 isn't settled here either.", "At each structure's end our DFT code searched for a lower electronic state, with the net spin free. The atoms were held in that search, so it can miss a state that is lower only once they have moved. For the states that count it found none more than 0.03 eV lower.", "With r²SCAN, VASP also relaxed the states that are stable or nearly so in a larger supercell, of 252 atoms whose images lie 14.5 Å apart, and corrected them likewise. That changed their energies by −0.03 eV at +3, −0.06 eV at +2 and −0.05 eV at 0. DD-RSH-CAM wasn't run in that cell, and its energies at those charges are given the same changes. Any other charge takes the change of the nearest one that was repeated.", "As the Fermi level rises through the gap, the defect's charge seems to go from +3 to 0. (+3/0) isn't settled, and came out 1.82 eV above the valence-band top and 6.18 eV below the conduction-band bottom. It takes more than one electron at once (negative U), and there the charge +2 lies 0.85 eV higher and +1 lies 0.90 eV higher. No negative state was found to be stable in the gap.", "Counting from the valence-band top, the study from r²SCAN's energies, in HSE06's gap of 6.4 eV, has (+3/0) at 0.74 eV. That puts (+3/0) 5.71 eV below HSE06's conduction-band bottom. Not all of that study's levels are settled.", "At a charge of 0, it has 4 O at 1.89 Å, where Si had 4 O at 1.62 Å. At a charge of +3, with one unpaired electron and 94% of the atoms' spin on two O, it has 6 O at 1.91 to 2.31 Å, where Si had 4 O at 1.62 Å (of which 1 O is now 2.80 Å away), and lies 1.5 Å off the site, and one O atom has moved 1.3 Å off its site, and two O have formed a bond of 1.28 Å.", "The defect's own relaxation in DD-RSH-CAM gained 0.20 eV at +3, 0.12 eV at +2, 0.26 eV at +1 and 0.02 eV at 0.", "At a charge of +4 at least one starting structure didn't settle, or moved atoms too far out for this cell, and is left out. Where Hf has a partly filled d or f shell, its levels are less sure, since its starting structures and spins come from semilocal functionals, and a hybrid too can misplace such a shell.", "The search can miss holes that are trapped on separate anions, and the hybrid was given a further start for them only where its notes say so, on one choice of atoms. So a state with several holes may lie lower than any here, by some tenths of an eV or more, which would move or add levels on the valence band's side.", "At a charge of +3, some of the holes are in a bond between the host's own O atoms. In DD-RSH-CAM the lowest such bond that we found in the perfect crystal, calculated likewise, has its own level (+2/0) 1.01 eV above the valence-band top."]}, "run_times": ["HSE06 single point, with a search for lower states, in our DFT code (96 atoms): 385 s on 8 vCPUs (AMD EPYC).", "HSE06 relaxation, with a search for lower states, in our DFT code, 5 runs (96 atoms): 219 to 1,544 s each on 8 vCPUs (AMD EPYC, Intel Xeon).", "HSE06 band edges of the host in our DFT code (12 atoms): 14 s on 16 vCPUs (AMD EPYC).", "HSE06 relaxation of the host's own cell in our DFT code (12 atoms): 37 s on 8 vCPUs (Intel Xeon).", "HSE06 band edges of the host in our DFT code (12 atoms): 145 s on 8 vCPUs (Intel Xeon).", "DD-RSH-CAM single point, with a search for lower states, in our DFT code (96 atoms): 680 s on 8 vCPUs (AMD EPYC).", "DD-RSH-CAM relaxation, with a search for lower states, in our DFT code, 5 runs (96 atoms): 500 to 2,745 s each on 8 vCPUs (AMD EPYC).", "DD-RSH-CAM band edges of the host in our DFT code (12 atoms): 18 s on 16 vCPUs (AMD EPYC).", "DD-RSH-CAM relaxation of the host's own cell in our DFT code (12 atoms): 68 s on 8 vCPUs (AMD EPYC).", "DD-RSH-CAM band edges of the host in our DFT code (12 atoms): 216 s on 8 vCPUs (Intel Xeon).", "HSE06 single point of a reference in our DFT code, 2 runs (2 atoms): 11 to 61 s each on 8 vCPUs (AMD EPYC).", "r²SCAN single point, with a search for lower states, in our DFT code, 3 runs (96 atoms): 43 to 261 s each on 8 vCPUs (AMD EPYC, Intel Xeon).", "r²SCAN single point of a reference in our DFT code, 2 runs (2 atoms): 3 to 7 s each on 8 vCPUs (AMD EPYC)."]}